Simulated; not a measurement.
{"formula": "Rh6Ga5Ge", "space_group": "Cmmm", "property": "Bader charges", "method": {"name": "r²SCAN, with Bader's analysis of the density", "program": "our DFT code", "known_error": "In our tests on over 100 crystals, our DFT code's and VASP's mean charges of an element differed by 0.01 e in the median, and by about 0.3 e at most, in perchlorates, where our DFT code's match a calculation with all the electrons."}, "notes": ["A Bader charge is not an oxidation state: in a salt it's usually smaller, and in an alloy it also counts how the atoms share the space.", "Our own script averages the atoms' charges, and gives any maximum of the density on a bond between two like atoms of a non-metal or metalloid to those atoms.", "Electrons between the atoms, as in an electride, count as an atom's unless the density has a maximum there."], "values": {"mean_charges_e": {"Rh": -0.62, "Ga": 0.65, "Ge": 0.44}, "mean_basin_volumes_Å3": {"Rh": 16.1, "Ga": 11.0, "Ge": 12.3}}, "structure": {"cell": {"a": 4.149, "b": 12.461, "c": 6.339}, "sites": [["Rh", "4k", 0, 0, 0.2553], ["Rh", "8n", 0, 0.3347, 0.2505], ["Ga", "2b", 0.5, 0, 0], ["Ga", "4i", 0, 0.1663, 0], ["Ga", "4j", 0, 0.1698, 0.5], ["Ge", "2c", 0.5, 0, 0.5]], "relaxed_in": "r²SCAN", "starting_structure": "a calculated one from the Alexandria database"}, "ground_state": {"method": "r²SCAN", "program": "our DFT code", "energy_above_hull_meV_per_atom": 54, "magnetic_order": "none"}, "repeats": [{"of": "Bader's analysis", "report": ["The program critic2 divided VASP's r²SCAN density of our DFT code's structure among the atoms by Bader's method.", "Bader charges, in e, as each element's mean: Rh −0.62, Ga +0.65 and Ge +0.47."]}], "run_times": {"this_property": ["Our DFT code, r²SCAN single point with Bader charges (12 atoms, 540 k-points): 70 s on 4 vCPUs (Intel Xeon)."]}}